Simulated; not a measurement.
{"formula": "Au3Sn2Bi", "space_group": "P2_1/m", "property": "electric field gradients and quadrupole couplings", "method": {"name": "r²SCAN", "program": "dft", "known_error": "These runs use's own PAW data, which differ from the ground state's."}, "notes": ["Spin–orbit coupling is left out, which can move the gradients at and beside Au, Sn and Bi. In our tests it moved some heavy elements' by next to nothing, and Bi's in Bi₂Se₃ by over half."], "caution": "Some of these results are doubtful; see the notes after them.", "values": {"sites": {"Au1": {"Vzz_1e21_V_per_m2": -3.83, "asymmetry": 0.7, "isotope": "197Au", "quadrupole_coupling_size_MHz": 50.7, "highest_NQR_line_MHz": 27.3}, "Au2": {"Vzz_1e21_V_per_m2": null}, "Au3": {"Vzz_1e21_V_per_m2": -4.02, "asymmetry": 0.23, "isotope": "197Au", "quadrupole_coupling_size_MHz": 53.2, "highest_NQR_line_MHz": 26.8}, "Sn1": {"Vzz_1e21_V_per_m2": 1.77, "asymmetry": 0.28}, "Sn2": {"Vzz_1e21_V_per_m2": 4.05, "asymmetry": 0.34}, "Bi": {"Vzz_1e21_V_per_m2": -6.16, "asymmetry": 0.56, "Vzz_axis": "at 47° to its shortest bond (to Au)", "isotope": "209Bi", "quadrupole_coupling_size_MHz": 62.8, "highest_NQR_line_MHz": 10.2}}}, "structure": {"cell": {"a": 7.425, "b": 4.237, "c": 9.459, "beta": 105.64}, "sites": [["Au", "2e", 0.1395, 0.25, 0.1514], ["Au", "2e", 0.268, 0.25, 0.511], ["Au", "2e", 0.37, 0.25, 0.8313], ["Sn", "2e", 0.5127, 0.25, 0.3306], ["Sn", "2e", 0.7446, 0.25, 0.0078], ["Bi", "2e", 0.9632, 0.25, 0.6603]], "relaxed_in": "r²SCAN", "starting_structure": "a calculated one from the Alexandria database"}, "ground_state": {"method": "r²SCAN", "program": "dft", "energy_above_hull_meV_per_atom": 45, "magnetic_order": "none"}, "notes_on_the_results": {"notes": ["The gradients are for atoms at rest. Vzz is the tensor's principal value of largest size. A coupling is the size of eQVzz/h, for the isotope's tabulated quadrupole moment Q (Stone, IAEA, INDC(NDS)-0833, 2021, and for Bi arXiv:2503.19488). A site's number counts its element's sites in the structure's order.", "In 10²¹ V/m², Vzz comes out as −1.26 (asymmetry 0.65) at Au2. That isn't given as a value, since it changes much with the k-points.", "At Bi, a coarser mesh of k-points changes the gradient by 21%.", "By Löwdin's projections in the DFT code, Bi's p orbital along the axis of Vzz holds 1.09 electrons, and the two across it 1.07 each on average. These counts move charge from anions to cations, so they compare only between sites with like neighbours, and to about 0.03 electron. In our tests an imbalance of under 0.2 electron followed the gradient poorly.", "The gradient at Au1 and Au3 is less sure than the known error says. Those of linear gold(I) were 11 to 38% too small, and those of square-planar gold(III) up to 1.9 mm/s off, most of all where the measured one is near zero.", "At Au1, Au3, Sn1 and Sn2, a coarser mesh of k-points may change the gradient by up to a quarter, or by 0.04 × 10²¹ V/m² where it is small."]}, "run_times": {"this_property": ["r²SCAN single point with electric field gradients (12 atoms, 672 k-points): 44 s on 16 vCPUs (Intel Xeon).", "r²SCAN single point with electric field gradients on a coarser k-mesh as a check (12 atoms, 320 k-points): 40 s on 4 vCPUs (Intel Xeon).", "r²SCAN single point (12 atoms, 320 k-points): 45 s on 16 vCPUs (Intel Xeon).", "Together these used 26 vCPU-minutes."]}}